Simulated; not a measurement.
{"formula": "Ag3NbSe2S2", "space_group": "Cmm2", "property": "point defect", "of": {"defect": "Pm on Ag's site", "site": ["Ag", "4c", 0.25, 0.25, 0.4981]}, "method": {"name": "HSE06 supercell at one k-point, with the atoms held where r²SCAN+rVV10 left them after a search in PBEsol, and corrected for its size, with the 4f electrons of Pm held in the core, as many as Pm³⁺ has", "program": "VASP 6.6.1, with our DFT code for the band gap and the permittivities, and pydefect 0.10.1 for the correction", "known_error": "This sort of defect wasn't checked systematically, but donors' levels deeper than 0.1 eV were 0.3 eV from measured ones on average, and anion vacancies' 0.5 eV; any level at which the 4f shell of Pm gains or loses an electron is missing, and so is any charge that needs one."}, "notes": ["Charges from +2 to −2 were calculated, in a supercell of 48 atoms whose images lie 10.7 Å apart. There, at one mean-value k-point, away from Γ, VASP relaxed 22 defect structures with PBEsol, and then, with r²SCAN+rVV10, the best at each charge that the defect held. A relaxation stops, often at its first step in the second functional, once it is predicted to gain under 4 meV more in the first or 8 meV in the second, and that gain is counted. One that runs out of steps may have up to 50 meV left. The size correction (after Kumagai and Oba) uses a static permittivity of 5.5 to 5.7 by axis. Of two sites it is on the one that is lowest at a charge of +2, by 0.35 eV in PBEsol. Its other charges were started only there, and on another site its levels may differ.", "The 4f electrons of Pm are held in the core, so any band edge, level or trapping that they would bring is left out.", "Each charge's spin was chosen at a k-point that splits degenerate levels, and in PBEsol unless another came close there, so a higher one may be the true one. Only the nearest neighbours are listed, so longer bonds may be left out.", "The remaining notes are on the crystal's structure and ground state.", "r²SCAN+rVV10 puts Cu's and Ag's filled d levels too high, so such a compound's gap is typically 0.6 to 1.1 eV too narrow, and can close."], "caution": "Some of these results are doubtful; see the notes after them.", "structure": {"cell": {"a": 8.347, "b": 8.773, "c": 6.051}, "sites": [["Ag", "2a", 0, 0, 0], ["Ag", "4c", 0.25, 0.25, 0.4981], ["Nb", "2a", 0, 0, 0.4995], ["Se", "4d", 0.2452, 0, 0.7348], ["S", "4e", 0, 0.2163, 0.2748]], "relaxed_in": "r²SCAN+rVV10", "starting_structure": "a calculated one from the Open Quantum Materials Database"}, "values": {"host_band_gap_eV": 2.28, "stable_charges": [2, 1, 0], "transition_levels": [{"charges": "+2/+1", "above_valence_band_eV": 0.45, "below_conduction_band_eV": 1.83}, {"charges": "+1/0", "above_valence_band_eV": 1.19, "below_conduction_band_eV": 1.09}]}, "ground_state": {"method": "r²SCAN+rVV10", "program": "our DFT code", "energy_above_hull_meV_per_atom": 60, "magnetic_order": "none"}, "notes_on_the_results": {"notes": ["VASP then ran HSE06 on four of the defect's structures and on the perfect cell, with the atoms held. Those are the states that were stable in r²SCAN or might become so, and the hybrid hasn't tested any other charge. The valence-band top is the perfect cell's highest level, moved by r²SCAN's step from its k-point to the true top, and the gap of 2.3 eV is HSE06's by our DFT code.", "As the Fermi level rises through the gap, the defect's charge goes from +2 to +1, then 0. (+2/+1) lies 0.45 eV above the valence-band top and 1.83 eV below the conduction-band bottom. (+1/0) lies 1.19 eV above the valence-band top and 1.09 eV below the conduction-band bottom. No negative state was found to be stable in the gap (though the crossing (0/−1) lies only 0.05 eV inside the conduction band).", "Counting from the valence-band top, the study from r²SCAN+rVV10's energies, in the same gap, has (+2/+1) at 0.54 eV; (+1/0) at 1.27 eV; (0/−1) at 2.13 eV. Not all of that study's levels are settled.", "At a charge of +2, it has 2 S at 2.82 to 3.02 Å, 3 Se at 2.85 to 3.30 Å, 1 Ag at 3.34 Å and 1 Nb at 3.42 Å, where Ag had 2 S at 2.50 Å, 2 Se at 2.62 Å and 2 Nb at 3.03 Å (of which 1 Nb is now 3.78 Å away), and lies 1.7 Å off the site, and one S atom has moved 1.0 Å towards the defect's site. At a charge of +1, with one unpaired electron and 71% of the atoms' spin on one Nb, it has 2 S at 2.67 to 2.85 Å and 2 Se at 2.80 to 2.89 Å, where Ag had 2 S at 2.50 Å, 2 Se at 2.62 Å and 2 Nb at 3.03 Å (of which 2 Nb are now 3.26 to 3.66 Å away), and lies 1.1 Å off the site, and one Se atom has moved 0.8 Å away from the defect's site. At a charge of 0, with two unpaired electrons and 80% of the atoms' spin on two Nb, it has 2 S at 2.67 Å and 2 Se at 2.82 Å, where Ag had 2 S at 2.50 Å, 2 Se at 2.62 Å and 2 Nb at 3.03 Å (of which 2 Nb are now 3.32 Å away)."]}, "run_times": {"this_property": ["Our DFT code, r²SCAN single point, 2 runs (8 atoms): 8 s (48 k-points) and 15 s (180 k-points) on 4 vCPUs (AMD EPYC).", "Our DFT code, r²SCAN single point with band energies, 3 runs (8 atoms, 48 k-points): from 15 s (bands at 7 k-points) to 20 s (bands at 70 k-points) on 4 vCPUs (AMD EPYC), summing to 52 s.", "Our DFT code, HSE06 single point with band energies (8 atoms, 54 k-points, bands at 4 k-points): 70 s on 16 vCPUs (AMD EPYC).", "Our DFT code, r²SCAN single point with band energies (8 atoms, 108 k-points, bands at 4 k-points): 11 s on 4 vCPUs (AMD EPYC).", "Our DFT code, r²SCAN DFPT Γ-point phonons, permittivity and Born charges with their ground state (8 atoms, 105 k-points, further k-points of its own for the field's response): 35 s on 16 vCPUs (AMD EPYC).", "pydefect, finite-size charge corrections, 22 runs: 2 s each on 4 vCPUs, summing to 44 s.", "Its runs, timed or not, include those on the perfect crystal, and the semilocal search for the defect's structures."]}}